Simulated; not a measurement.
{"series": "Interstitials at the 90° Shockley partial (Ga core; double period) in GaP", "what_changes": "the defect", "about": "These values are gathered from the members' own records, and the series may have further members that aren't given here. A pair of members is compared in the methods that have both. The methods disagree on it if two put it in opposite orders, each by more than any stated margin, and it's otherwise too close to tell if one is within that margin. Signs are counted likewise. A percentage is null where the mean size is within the margin. Agreement between methods doesn't show that they're right.", "quantities": [{"quantity": "the binding energy at the best place found, with the Fermi level at mid-gap unless a note says otherwise, in eV (positive for attraction)", "methods_and_checks": ["Plane-wave PAW DFT, on periodic arrays of dislocations 1 to 4 nm apart. r²SCAN relaxed the structures, and the other methods are single points. This kind of calculation missed its small check against measurements. In Si, r²SCAN binds neutral O 44% and neutral B 90% more strongly than measured, and neutral Au 53% more weakly, though measurements average over sites. A weaker check of sites, mostly against images of nitride alloys, passed with 9 of 10: in eight cases in GaN, AlN and diamond (four from one experiment) r²SCAN puts the solute on the observed side of the core, as its size alone would, and in GaN it picks the dislocation that gathers more Al, but not the one that gathers more Mg. Binding energies in other hosts, and the charge levels, are unchecked."], "members": [{"member": "H", "note": "Its charge is +1 at the core and +1 in the perfect crystal. Its record lists doubts.", "HSE06": 1.64, "dielectric-dependent r²SCAN hybrid": 1.68}, {"member": "Li", "note": "Its charge is +1 at the core and +1 in the perfect crystal. Its record lists doubts."}, {"member": "Be", "note": "Its charge is +2 at the core and +2 in the perfect crystal. Its record lists doubts."}, {"member": "O", "r²SCAN": 1.08, "HSE06": 1.08, "dielectric-dependent r²SCAN hybrid": 1.11}, {"member": "F", "note": "Its charge is +1 at the core and −1 in the perfect crystal. Its record lists doubts.", "r²SCAN": 1.44, "HSE06": 1.7}, {"member": "Ni", "note": "Its charge is +1 at the core and 0 in the perfect crystal. Its record lists doubts.", "dielectric-dependent r²SCAN hybrid": 0.8}, {"member": "Cu", "note": "Its charge is +1 at the core and +1 in the perfect crystal. Its record lists doubts.", "r²SCAN": 0.97, "dielectric-dependent r²SCAN hybrid": 0.97}, {"member": "Zn", "note": "Its charge is +2 at the core and +2 in the perfect crystal. Its record lists doubts."}]}]}